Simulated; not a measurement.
{"material": "amorphous W₆₄Nb₃₆", "nominal_atomic_percent": {"Nb": 36.0, "W": 64.0}, "how_its_cells_were_made": "The learned potential PET-MAD-S 1.6 cooled 6 melts of about 100 atoms (starting temperature 2900 to 3300 K) at 24 to 230 K/ps, with its pressure corrected to DFT's, to 45% of their starting temperature, and then to 300 K in a few ps. VASP, in r²SCAN at one k-point, without spin, then relaxed each glass's atoms and volume at 0 K. So fast a quench leaves more disorder than a real glass has, and the composition may really crystallise or unmix.", "cell": "Number 4 of 6. One cell's values scatter about the glass's.", "atoms_in_the_cell": {"Nb": 36, "W": 64}, "structure": {"method": "A learned potential's quench, relaxed in r²SCAN by VASP.", "cubic_cell_side_angstrom": 11.998, "positions_angstrom": {"Nb": [[11.69, 0.15, 3.88], [9.32, 1.85, 5.55], [9.97, 10.89, 6.08], [7.2, 9.65, 6.42], [4.03, 8.29, 3.19], [10.54, 5.86, 3.81], [9.25, 8.63, 8.29], [11.09, 10.7, 1.34], [0.62, 3.49, 3.5], [5.9, 10.17, 3.66], [2.71, 7.06, 7.19], [11.53, 9.04, 4.08], [11.06, 1.83, 1.22], [6.6, 0.28, 1.72], [8.17, 5.21, 2.33], [8.68, 0.06, 11.99], [0.23, 1.37, 6.38], [5.12, 6.74, 10.98], [9.13, 7.9, 5.31], [3.66, 2.63, 7.48], [11.44, 10.59, 8.43], [9.94, 7.79, 1.85], [1.18, 0.48, 9.12], [3.09, 5.03, 9.19], [9.96, 6.22, 7.36], [8.52, 2.13, 10.14], [7.19, 8.84, 10.31], [0.51, 6.26, 5.44], [1.23, 6.91, 2.68], [7.11, 6.24, 6.92], [3.18, 3.78, 2.65], [5.16, 7.76, 8.39], [5.26, 0.37, 5.9], [2.01, 4.12, 6.16], [1.25, 10.05, 11.02], [5.73, 1.37, 8.73]], "W": [[8.62, 11.13, 9.23], [5.74, 3.34, 1.93], [5.55, 10.68, 8.5], [4.65, 5.14, 6.77], [11.99, 7.99, 9.34], [7.18, 7.67, 3.23], [6.89, 4.57, 11.69], [1.51, 9.96, 2.34], [1.57, 3.19, 0.61], [3.77, 10.86, 1.2], [11.5, 5.26, 1.27], [9.51, 4.53, 11.85], [11.79, 8.5, 6.79], [1.84, 0.92, 2.41], [0.55, 5.73, 8.16], [10.03, 6.88, 10.84], [4.24, 9.38, 10.58], [3.13, 11.01, 4.17], [2.41, 7.42, 10.16], [7.9, 0.64, 7.33], [3.94, 1.47, 0.72], [8.39, 3.62, 7.85], [7.45, 0.07, 4.63], [11.75, 2.6, 10.74], [4.67, 1.01, 3.24], [10.41, 1.53, 8.31], [10.97, 0.04, 10.7], [5.3, 7.6, 5.39], [4.19, 9.68, 6.32], [7.86, 5.88, 9.6], [3.18, 5.91, 4.49], [4.53, 3.19, 4.76], [6.49, 3.13, 6.32], [2.43, 1.47, 4.88], [2.46, 9.68, 8.43], [10.39, 4.37, 9.26], [9.26, 0.52, 2.77], [0.86, 3.15, 8.48], [10.96, 3.91, 6.36], [0.24, 7.78, 0.2], [4.24, 4.07, 11.78], [1.38, 0.56, 11.94], [2.45, 5.76, 0.54], [10.1, 9.49, 11.01], [7.73, 7.07, 0.35], [8.26, 2.6, 1.17], [5.27, 6.13, 1.57], [5.86, 4.18, 9.07], [5.72, 8.97, 0.94], [6.06, 11.37, 11.13], [0.43, 5.27, 10.78], [2.91, 2.41, 10.21], [6.11, 2.01, 11.34], [7.31, 2.59, 3.76], [8.49, 4.67, 5.25], [3.04, 8.25, 0.71], [3.13, 0.02, 7.32], [8.98, 10.02, 3.72], [3.6, 11.88, 10.28], [5.92, 5.33, 4.09], [1.11, 10.85, 5.98], [8.18, 9.75, 1.22], [10.02, 3.19, 3.41], [2.1, 8.52, 5.06]]}}, "density": {"method": "The volume that VASP's r²SCAN gave after the learned potential's quench.", "known_error": "Against 31 measured amorphous metals it was 3% high on average, and its root-mean-square error in a change was 9%.", "g_per_cm3": 14.5}, "resistivity": {"method": "Calculated by the Kubo–Greenwood formula, in r²SCAN without spin, by our plane-wave PAW DFT code, at 500 eV on a shifted 3×3×3 mesh. The formula's delta function is broadened to a half-width of 0.1 eV at 1/e of its height. The conductivity is averaged over the axes. The structure is VASP's relaxed one, with no thermal motion, so the temperature enters only by the Fermi function. Spin–orbit coupling, localisation beyond the cell, and a real sample's impurities, voids and surfaces are left out.", "known_error": "It narrowly missed our bar on 93 measured amorphous metals with under 40% of Mn, Fe and Co. It was about 10% low on average, and the root-mean-square error of the logarithm was 26% (32% among films), against 53% for one constant. By a split made afterwards, the 71 that are based on transition metals give 21% against 28%, with 83% of clearly different pairs in the right order, where our bar is 85%. All ten that measure over 300 µΩ cm came out at 0.4 to 0.7 of that. Only one of the 93 held nitrogen, and none was a boride or phosphide of an early transition metal.", "at_300_k_microohm_cm": 126.0, "at_other_broadenings_microohm_cm": {"0.05 eV": 129.0, "0.2 eV": 126.0, "0.4 eV": 122.0}, "notes_on_the_results": {"cautions": ["Among the checked alloys that were calculated at 100 to 200 µΩ cm, one constant did as well as this method (22%), so a small difference from another such alloy may not be real."]}}, "density_of_states": {"method": "Our sums over the same levels, in r²SCAN without spin, by our plane-wave PAW DFT code, each broadened by exp(−x²/s²) with s = 0.15 eV, and counting both spins.", "known_error": "It wasn't checked against measurements. A measured Sommerfeld coefficient is larger than the bare one, by the electrons' coupling to vibrations and spins.", "at_the_fermi_level_per_ev_and_atom": 0.78}, "run_times": ["r²SCAN ground state and Kubo–Greenwood sums in our DFT code (100 atoms): 353 s on 16 vCPUs (AMD EPYC)."]}